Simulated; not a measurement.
{"formula": "Hf6NbIr5", "space_group": "Cmmm", "property": "Bader charges", "method": {"name": "r²SCAN, with Bader's analysis of the density", "program": "our DFT code", "known_error": "In our tests on over 100 crystals, our DFT code's and VASP's mean charges of an element differed by 0.01 e in the median, and by about 0.3 e at most, in perchlorates, where our DFT code's match a calculation with all the electrons."}, "notes": ["Sites are numbered by element in the order of the structure's list, and are given only where an element's atoms differ by 0.05 e or more.", "A Bader charge is not an oxidation state: in a salt it's usually smaller, and in an alloy it also counts how the atoms share the space.", "Our own script averages the atoms' charges, and gives any maximum of the density on a bond between two like atoms of a non-metal or metalloid to those atoms.", "Electrons between the atoms, as in an electride, count as an atom's unless the density has a maximum there.", "The values leave out spin–orbit coupling."], "values": {"mean_charges_e": {"Hf": 1.61, "Nb": -0.3, "Ir": -1.87}, "charges_of_unlike_sites_e": {"Hf1": 1.53, "Hf2": 1.65, "Ir1": -1.93, "Ir2": -2.01, "Ir3": -1.7}, "mean_basin_volumes_Å3": {"Hf": 12.9, "Nb": 18.2, "Ir": 23.1}}, "structure": {"cell": {"a": 4.583, "b": 13.775, "c": 6.678}, "sites": [["Hf", "4k", 0, 0, 0.251], ["Hf", "8n", 0, 0.3328, 0.2498], ["Nb", "2b", 0.5, 0, 0], ["Ir", "2c", 0.5, 0, 0.5], ["Ir", "4i", 0, 0.1689, 0], ["Ir", "4j", 0, 0.1678, 0.5]], "relaxed_in": "r²SCAN", "starting_structure": "a calculated one from the Alexandria database"}, "ground_state": {"method": "r²SCAN", "program": "our DFT code", "energy_above_hull_meV_per_atom": 43, "magnetic_order": "none"}, "run_times": {"this_property": ["Our DFT code, r²SCAN single point with Bader charges (12 atoms, 432 k-points): 33 s on 16 vCPUs (Intel Xeon)."]}}